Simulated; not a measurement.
{"series": "a molecule that passivates one dangling bond and frees an H atom (at H112, a dangling bond on Ge, backed by three Si) in a stack of SiO₂ on relaxed Si₀.₇₅Ge₀.₂₅(001), by the molecule", "what_changes": "the molecule", "about": "These values are gathered from the members' own records, and the series may have further members that aren't given here. A pair of members is compared in the methods that have both. The methods disagree on it if two put it in opposite orders, each by more than any stated margin, and it's otherwise too close to tell if one is within that margin. Signs are counted likewise. A percentage is null where the mean size is within the margin. Agreement between methods doesn't show that they're right.", "quantities": [{"quantity": "the barrier from the start, in eV", "methods_and_checks": ["Plane-wave PAW DFT, with waves that fade out about a cutoff of 510 eV and end at 561, the one k-point (¼, ¼, ¼) and 0.01 eV of Gaussian smearing. A learned potential proposed each route, and r²SCAN and HSE06 each relaxed its ends and its elastic band, unless a member's note says otherwise. The other hybrids are single points on HSE06's path, and the other functionals on r²SCAN's. Each member has its own lowest route, so the partner atoms can differ, as well as what the series changes. A route has a start and an end. Each is this route's own local minimum, with the reactants or the products side by side, and their lowest form can lie well under it. A site alone was relaxed once from the clean stack's structure, with no search for lower forms. Against 10 measured activation energies of H₂'s reaction with dangling bonds and of the H's loss, with zero-point terms, HSE06 was 0.35 eV off on average (16% of their size). That missed our marks, but beat predicting no change between like cases. The others' mean misses were: HISS 0.36 eV (17%), r²SCAN 0.39 eV (18%). At the Si and Ge of a channel, its barriers counted from H₂ in the gas were on average 0.33 eV too low (21%), and its energies to free an H atom 0.48 eV too high (18%). Some of the measured barriers count from H₂ dissolved in the oxide, which could move that first error by 0.1 eV (6%) either way. Those are all in Si, SiGe, SiC or SiO₂, and no other material's, passivant's or step's energy was checked. On SiO₂ on relaxed Si₀.₇₅Ge₀.₂₅(001): The alloy's order has two planes of pure Si and two of half Ge in turn, which a trend with depth will follow."], "members": [{"member": "HCl", "note": "In HSE06 and r²SCAN the H that is given off ends bonded to Ge5 and Si13, and not as a free atom.", "HSE06": 0.95, "HISS": 1.03, "LC-ωPBE": 1.19, "r²SCAN": 0.82, "r²SCAN+rVV10": 0.82, "RPBE": 0.83}, {"member": "HF", "HSE06": 2.12, "HISS": 2.22, "LC-ωPBE": 2.23, "r²SCAN": 1.93, "r²SCAN+rVV10": 1.91, "RPBE": 2.06}, {"member": "H₂", "note": "In HSE06 the end lies under 0.03 eV below the top, and so is hardly a minimum. In r²SCAN the end reacted as it relaxed, so it was relaxed again with H213–H214 held apart, at about a learned potential's distance. It is no minimum, and energies that count from it depend on that distance. In r²SCAN the program warned that the band's barrier is doubtful. In r²SCAN no point of the path is higher than its end, which stands for the top.", "HSE06": 1.41, "HISS": 1.34, "LC-ωPBE": 1.29, "r²SCAN": 1.43, "r²SCAN+rVV10": 1.41, "RPBE": 1.62}, {"member": "H₂O", "note": "In HSE06 and r²SCAN the H that is given off ends bonded to Si14, and not as a free atom. In r²SCAN the program warned that an end may lie above its minimum, which would make the barrier from it too low. In r²SCAN another route's end, with the products placed otherwise, lies 0.13 eV under this one's, so the barrier from there is that much higher.", "HSE06": 1.92, "HISS": 2.08, "LC-ωPBE": 2.07, "r²SCAN": 1.78, "r²SCAN+rVV10": 1.78, "RPBE": 1.87}], "agreement": {"margin": 0.05, "all methods": {"on_each_member's_sign": {"agree": 4, "disagree": 0}, "on_each_pair's_order": {"agree": 6, "disagree": 0}}, "HISS against HSE06": {"on_each_member's_sign": {"agree": 4, "disagree": 0}, "on_each_pair's_order": {"agree": 6, "disagree": 0}, "mean_difference": 0.0675, "mean_absolute_difference_as_percent_of_the_mean_size": 6.4, "mean_absolute_difference_in_changes_between_members_as_percent_of_their_mean_size": 17.7}, "LC-ωPBE against HSE06": {"on_each_member's_sign": {"agree": 4, "disagree": 0}, "on_each_pair's_order": {"agree": 6, "disagree": 0}, "mean_difference": 0.095, "mean_absolute_difference_as_percent_of_the_mean_size": 9.7, "mean_absolute_difference_in_changes_between_members_as_percent_of_their_mean_size": 27.9}, "r²SCAN against HSE06": {"on_each_member's_sign": {"agree": 4, "disagree": 0}, "on_each_pair's_order": {"agree": 6, "disagree": 0}, "mean_difference": -0.11, "mean_absolute_difference_as_percent_of_the_mean_size": 7.5, "mean_absolute_difference_in_changes_between_members_as_percent_of_their_mean_size": 15.9}, "r²SCAN+rVV10 against HSE06": {"on_each_member's_sign": {"agree": 4, "disagree": 0}, "on_each_pair's_order": {"agree": 6, "disagree": 0}, "mean_difference": -0.12, "mean_absolute_difference_as_percent_of_the_mean_size": 7.5, "mean_absolute_difference_in_changes_between_members_as_percent_of_their_mean_size": 15.9}, "RPBE against HSE06": {"on_each_member's_sign": {"agree": 4, "disagree": 0}, "on_each_pair's_order": {"agree": 6, "disagree": 0}, "mean_difference": -0.005, "mean_absolute_difference_as_percent_of_the_mean_size": 6.9, "mean_absolute_difference_in_changes_between_members_as_percent_of_their_mean_size": 24.9}}}, {"quantity": "the reverse barrier, in eV", "methods_and_checks": ["Plane-wave PAW DFT, with waves that fade out about a cutoff of 510 eV and end at 561, the one k-point (¼, ¼, ¼) and 0.01 eV of Gaussian smearing. A learned potential proposed each route, and r²SCAN and HSE06 each relaxed its ends and its elastic band, unless a member's note says otherwise. The other hybrids are single points on HSE06's path, and the other functionals on r²SCAN's. Each member has its own lowest route, so the partner atoms can differ, as well as what the series changes. A route has a start and an end. Each is this route's own local minimum, with the reactants or the products side by side, and their lowest form can lie well under it. A site alone was relaxed once from the clean stack's structure, with no search for lower forms. Against 10 measured activation energies of H₂'s reaction with dangling bonds and of the H's loss, with zero-point terms, HSE06 was 0.35 eV off on average (16% of their size). That missed our marks, but beat predicting no change between like cases. The others' mean misses were: HISS 0.36 eV (17%), r²SCAN 0.39 eV (18%). At the Si and Ge of a channel, its barriers counted from H₂ in the gas were on average 0.33 eV too low (21%), and its energies to free an H atom 0.48 eV too high (18%). Some of the measured barriers count from H₂ dissolved in the oxide, which could move that first error by 0.1 eV (6%) either way. Those are all in Si, SiGe, SiC or SiO₂, and no other material's, passivant's or step's energy was checked. On SiO₂ on relaxed Si₀.₇₅Ge₀.₂₅(001): The alloy's order has two planes of pure Si and two of half Ge in turn, which a trend with depth will follow."], "members": [{"member": "HCl", "note": "In HSE06 and r²SCAN the H that is given off ends bonded to Ge5 and Si13, and not as a free atom.", "HSE06": 0.84, "HISS": 0.91, "LC-ωPBE": 0.95, "r²SCAN": 0.74, "r²SCAN+rVV10": 0.71, "RPBE": 0.66}, {"member": "HF", "HSE06": 0.48, "HISS": 0.66, "LC-ωPBE": 0.77, "r²SCAN": 0.38, "r²SCAN+rVV10": 0.37, "RPBE": 0.26}, {"member": "H₂", "note": "In HSE06 the end lies under 0.03 eV below the top, and so is hardly a minimum. In r²SCAN the end reacted as it relaxed, so it was relaxed again with H213–H214 held apart, at about a learned potential's distance. It is no minimum, and energies that count from it depend on that distance. In r²SCAN the program warned that the band's barrier is doubtful. In r²SCAN no point of the path is higher than its end, which stands for the top.", "HSE06": 0.01, "HISS": 0.02, "LC-ωPBE": 0.04, "r²SCAN": 0.0, "r²SCAN+rVV10": 0.0, "RPBE": 0.0}, {"member": "H₂O", "note": "In HSE06 and r²SCAN the H that is given off ends bonded to Si14, and not as a free atom. In r²SCAN the program warned that an end may lie above its minimum, which would make the barrier from it too low. In r²SCAN another route's end, with the products placed otherwise, lies 0.13 eV under this one's, so the barrier from there is that much higher.", "HSE06": 0.54, "HISS": 0.64, "LC-ωPBE": 0.69, "r²SCAN": 0.53, "r²SCAN+rVV10": 0.53, "RPBE": 0.48}, {"member": "NH₃", "note": "In HSE06 and r²SCAN the step between the relaxed ends differs from its name, as Ge5–N213 is bonded at both ends. In HSE06 and r²SCAN the H that is given off ends bonded to Si14, and not as a free atom. In HSE06 the program warned that an end may lie above its minimum, which would make the barrier from it too low. In r²SCAN another route's end, with the products placed otherwise, lies 0.16 eV under this one's, so the barrier from there is that much higher.", "HSE06": 0.4, "HISS": 0.47, "LC-ωPBE": 0.55, "r²SCAN": 0.4, "r²SCAN+rVV10": 0.4, "RPBE": 0.36}], "agreement": {"margin": 0.05, "all methods": {"on_each_member's_sign": {"agree": 4, "disagree": 0, "too_close_to_tell": 1}, "on_each_pair's_order": {"agree": 8, "disagree": 2}}, "HISS against HSE06": {"on_each_member's_sign": {"agree": 4, "disagree": 0, "too_close_to_tell": 1}, "on_each_pair's_order": {"agree": 9, "disagree": 0, "too_close_to_tell": 1}, "mean_difference": 0.086, "mean_absolute_difference_as_percent_of_the_mean_size": 18.9, "mean_absolute_difference_in_changes_between_members_as_percent_of_their_mean_size": 20.6}, "LC-ωPBE against HSE06": {"on_each_member's_sign": {"agree": 4, "disagree": 0, "too_close_to_tell": 1}, "on_each_pair's_order": {"agree": 9, "disagree": 1}, "mean_difference": 0.146, "mean_absolute_difference_as_percent_of_the_mean_size": 32.2, "mean_absolute_difference_in_changes_between_members_as_percent_of_their_mean_size": 31.1}, "r²SCAN against HSE06": {"on_each_member's_sign": {"agree": 4, "disagree": 0, "too_close_to_tell": 1}, "on_each_pair's_order": {"agree": 9, "disagree": 0, "too_close_to_tell": 1}, "mean_difference": -0.044, "mean_absolute_difference_as_percent_of_the_mean_size": 9.7, "mean_absolute_difference_in_changes_between_members_as_percent_of_their_mean_size": 16.1}, "r²SCAN+rVV10 against HSE06": {"on_each_member's_sign": {"agree": 4, "disagree": 0, "too_close_to_tell": 1}, "on_each_pair's_order": {"agree": 9, "disagree": 0, "too_close_to_tell": 1}, "mean_difference": -0.052, "mean_absolute_difference_as_percent_of_the_mean_size": 11.5, "mean_absolute_difference_in_changes_between_members_as_percent_of_their_mean_size": 20.0}, "RPBE against HSE06": {"on_each_member's_sign": {"agree": 4, "disagree": 0, "too_close_to_tell": 1}, "on_each_pair's_order": {"agree": 9, "disagree": 1}, "mean_difference": -0.102, "mean_absolute_difference_as_percent_of_the_mean_size": 22.5, "mean_absolute_difference_in_changes_between_members_as_percent_of_their_mean_size": 31.1}}}, {"quantity": "the reaction energy, in eV", "methods_and_checks": ["Plane-wave PAW DFT, with waves that fade out about a cutoff of 510 eV and end at 561, the one k-point (¼, ¼, ¼) and 0.01 eV of Gaussian smearing. A learned potential proposed each route, and r²SCAN and HSE06 each relaxed its ends and its elastic band, unless a member's note says otherwise. The other hybrids are single points on HSE06's path, and the other functionals on r²SCAN's. Each member has its own lowest route, so the partner atoms can differ, as well as what the series changes. A route has a start and an end. Each is this route's own local minimum, with the reactants or the products side by side, and their lowest form can lie well under it. A site alone was relaxed once from the clean stack's structure, with no search for lower forms. Against 10 measured activation energies of H₂'s reaction with dangling bonds and of the H's loss, with zero-point terms, HSE06 was 0.35 eV off on average (16% of their size). That missed our marks, but beat predicting no change between like cases. The others' mean misses were: HISS 0.36 eV (17%), r²SCAN 0.39 eV (18%). At the Si and Ge of a channel, its barriers counted from H₂ in the gas were on average 0.33 eV too low (21%), and its energies to free an H atom 0.48 eV too high (18%). Some of the measured barriers count from H₂ dissolved in the oxide, which could move that first error by 0.1 eV (6%) either way. Those are all in Si, SiGe, SiC or SiO₂, and no other material's, passivant's or step's energy was checked. On SiO₂ on relaxed Si₀.₇₅Ge₀.₂₅(001): The alloy's order has two planes of pure Si and two of half Ge in turn, which a trend with depth will follow."], "members": [{"member": "HCl", "note": "In HSE06 and r²SCAN the H that is given off ends bonded to Ge5 and Si13, and not as a free atom.", "HSE06": 0.12, "HISS": 0.12, "LC-ωPBE": 0.25, "r²SCAN": 0.08, "r²SCAN+rVV10": 0.1, "RPBE": 0.18}, {"member": "HF", "HSE06": 1.64, "HISS": 1.57, "LC-ωPBE": 1.46, "r²SCAN": 1.56, "r²SCAN+rVV10": 1.54, "RPBE": 1.8}, {"member": "H₂", "note": "In HSE06 the end lies under 0.03 eV below the top, and so is hardly a minimum. In r²SCAN the end reacted as it relaxed, so it was relaxed again with H213–H214 held apart, at about a learned potential's distance. It is no minimum, and energies that count from it depend on that distance. In r²SCAN the program warned that the band's barrier is doubtful. In r²SCAN no point of the path is higher than its end, which stands for the top.", "HSE06": 1.4, "HISS": 1.32, "LC-ωPBE": 1.25, "r²SCAN": 1.43, "r²SCAN+rVV10": 1.41, "RPBE": 1.62}, {"member": "H₂O", "note": "In HSE06 and r²SCAN the H that is given off ends bonded to Si14, and not as a free atom. In r²SCAN the program warned that an end may lie above its minimum, which would make the barrier from it too low. In r²SCAN another route's end, with the products placed otherwise, lies 0.13 eV under this one's, so the barrier from there is that much higher.", "HSE06": 1.38, "HISS": 1.44, "LC-ωPBE": 1.39, "r²SCAN": 1.25, "r²SCAN+rVV10": 1.25, "RPBE": 1.4}], "agreement": {"margin": 0.05, "all methods": {"on_each_member's_sign": {"agree": 4, "disagree": 0}, "on_each_pair's_order": {"agree": 5, "disagree": 1}}, "HISS against HSE06": {"on_each_member's_sign": {"agree": 4, "disagree": 0}, "on_each_pair's_order": {"agree": 5, "disagree": 0, "too_close_to_tell": 1}, "mean_difference": -0.0225, "mean_absolute_difference_as_percent_of_the_mean_size": 4.6, "mean_absolute_difference_in_changes_between_members_as_percent_of_their_mean_size": 10.7}, "LC-ωPBE against HSE06": {"on_each_member's_sign": {"agree": 4, "disagree": 0}, "on_each_pair's_order": {"agree": 5, "disagree": 0, "too_close_to_tell": 1}, "mean_difference": -0.0475, "mean_absolute_difference_as_percent_of_the_mean_size": 10.4, "mean_absolute_difference_in_changes_between_members_as_percent_of_their_mean_size": 23.8}, "r²SCAN against HSE06": {"on_each_member's_sign": {"agree": 4, "disagree": 0}, "on_each_pair's_order": {"agree": 5, "disagree": 0, "too_close_to_tell": 1}, "mean_difference": -0.055, "mean_absolute_difference_as_percent_of_the_mean_size": 6.2, "mean_absolute_difference_in_changes_between_members_as_percent_of_their_mean_size": 11.4}, "r²SCAN+rVV10 against HSE06": {"on_each_member's_sign": {"agree": 4, "disagree": 0}, "on_each_pair's_order": {"agree": 5, "disagree": 0, "too_close_to_tell": 1}, "mean_difference": -0.06, "mean_absolute_difference_as_percent_of_the_mean_size": 5.7, "mean_absolute_difference_in_changes_between_members_as_percent_of_their_mean_size": 10.9}, "RPBE against HSE06": {"on_each_member's_sign": {"agree": 4, "disagree": 0}, "on_each_pair's_order": {"agree": 5, "disagree": 0, "too_close_to_tell": 1}, "mean_difference": 0.115, "mean_absolute_difference_as_percent_of_the_mean_size": 10.1, "mean_absolute_difference_in_changes_between_members_as_percent_of_their_mean_size": 15.3}}}, {"quantity": "the top's height over the separated reactants, with the site neutral, any molecule in the gas and any carrier at the band edge of Si₀.₇₅Ge₀.₂₅, in eV", "methods_and_checks": ["Plane-wave PAW DFT, with waves that fade out about a cutoff of 510 eV and end at 561, the one k-point (¼, ¼, ¼) and 0.01 eV of Gaussian smearing. A learned potential proposed each route, and r²SCAN and HSE06 each relaxed its ends and its elastic band, unless a member's note says otherwise. The other hybrids are single points on HSE06's path, and the other functionals on r²SCAN's. Each member has its own lowest route, so the partner atoms can differ, as well as what the series changes. A route has a start and an end. Each is this route's own local minimum, with the reactants or the products side by side, and their lowest form can lie well under it. A site alone was relaxed once from the clean stack's structure, with no search for lower forms. Against 10 measured activation energies of H₂'s reaction with dangling bonds and of the H's loss, with zero-point terms, HSE06 was 0.35 eV off on average (16% of their size). That missed our marks, but beat predicting no change between like cases. The others' mean misses were: HISS 0.36 eV (17%), r²SCAN 0.39 eV (18%). At the Si and Ge of a channel, its barriers counted from H₂ in the gas were on average 0.33 eV too low (21%), and its energies to free an H atom 0.48 eV too high (18%). Some of the measured barriers count from H₂ dissolved in the oxide, which could move that first error by 0.1 eV (6%) either way. Those are all in Si, SiGe, SiC or SiO₂, and no other material's, passivant's or step's energy was checked. On SiO₂ on relaxed Si₀.₇₅Ge₀.₂₅(001): The alloy's order has two planes of pure Si and two of half Ge in turn, which a trend with depth will follow."], "members": [{"member": "HCl", "note": "In HSE06 and r²SCAN the H that is given off ends bonded to Ge5 and Si13, and not as a free atom.", "HSE06": 1.16, "HISS": 1.18, "LC-ωPBE": 1.38, "r²SCAN": 0.81, "r²SCAN+rVV10": 0.53, "RPBE": 1.4}, {"member": "HF", "HSE06": 1.97, "HISS": 2.05, "LC-ωPBE": 2.11, "r²SCAN": 1.66, "r²SCAN+rVV10": 1.51, "RPBE": 2.03}, {"member": "H₂", "note": "In HSE06 the end lies under 0.03 eV below the top, and so is hardly a minimum. In r²SCAN the end reacted as it relaxed, so it was relaxed again with H213–H214 held apart, at about a learned potential's distance. It is no minimum, and energies that count from it depend on that distance. In r²SCAN the program warned that the band's barrier is doubtful. In r²SCAN no point of the path is higher than its end, which stands for the top.", "HSE06": 1.42, "HISS": 1.35, "LC-ωPBE": 1.32, "r²SCAN": 1.42, "r²SCAN+rVV10": 1.31, "RPBE": 1.74}, {"member": "H₂O", "note": "In HSE06 and r²SCAN the H that is given off ends bonded to Si14, and not as a free atom. In r²SCAN the program warned that an end may lie above its minimum, which would make the barrier from it too low. In r²SCAN another route's end, with the products placed otherwise, lies 0.13 eV under this one's, so the barrier from there is that much higher.", "HSE06": 1.81, "HISS": 1.95, "LC-ωPBE": 2.01, "r²SCAN": 1.54, "r²SCAN+rVV10": 1.35, "RPBE": 2.01}, {"member": "NH₃", "note": "In HSE06 and r²SCAN the step between the relaxed ends differs from its name, as Ge5–N213 is bonded at both ends. In HSE06 and r²SCAN the H that is given off ends bonded to Si14, and not as a free atom. In HSE06 the program warned that an end may lie above its minimum, which would make the barrier from it too low. In r²SCAN another route's end, with the products placed otherwise, lies 0.16 eV under this one's, so the barrier from there is that much higher.", "HSE06": 1.82, "HISS": 1.92, "LC-ωPBE": 2.02, "r²SCAN": 1.59, "r²SCAN+rVV10": 1.35, "RPBE": 2.15}], "agreement": {"margin": 0.05, "all methods": {"on_each_member's_sign": {"agree": 5, "disagree": 0}, "on_each_pair's_order": {"agree": 4, "disagree": 2, "too_close_to_tell": 4}}, "HISS against HSE06": {"on_each_member's_sign": {"agree": 5, "disagree": 0}, "on_each_pair's_order": {"agree": 9, "disagree": 0, "too_close_to_tell": 1}, "mean_difference": 0.054, "mean_absolute_difference_as_percent_of_the_mean_size": 5.0, "mean_absolute_difference_in_changes_between_members_as_percent_of_their_mean_size": 24.8}, "LC-ωPBE against HSE06": {"on_each_member's_sign": {"agree": 5, "disagree": 0}, "on_each_pair's_order": {"agree": 8, "disagree": 1, "too_close_to_tell": 1}, "mean_difference": 0.132, "mean_absolute_difference_as_percent_of_the_mean_size": 10.5, "mean_absolute_difference_in_changes_between_members_as_percent_of_their_mean_size": 34.7}, "r²SCAN against HSE06": {"on_each_member's_sign": {"agree": 5, "disagree": 0}, "on_each_pair's_order": {"agree": 9, "disagree": 0, "too_close_to_tell": 1}, "mean_difference": -0.232, "mean_absolute_difference_as_percent_of_the_mean_size": 14.2, "mean_absolute_difference_in_changes_between_members_as_percent_of_their_mean_size": 38.6}, "r²SCAN+rVV10 against HSE06": {"on_each_member's_sign": {"agree": 5, "disagree": 0}, "on_each_pair's_order": {"agree": 7, "disagree": 0, "too_close_to_tell": 3}, "mean_difference": -0.426, "mean_absolute_difference_as_percent_of_the_mean_size": 26.0, "mean_absolute_difference_in_changes_between_members_as_percent_of_their_mean_size": 52.0}, "RPBE against HSE06": {"on_each_member's_sign": {"agree": 5, "disagree": 0}, "on_each_pair's_order": {"agree": 7, "disagree": 1, "too_close_to_tell": 2}, "mean_difference": 0.23, "mean_absolute_difference_as_percent_of_the_mean_size": 14.1, "mean_absolute_difference_in_changes_between_members_as_percent_of_their_mean_size": 32.7}}}, {"quantity": "the reaction energy between the separated reactants and products, in eV", "methods_and_checks": ["Plane-wave PAW DFT, with waves that fade out about a cutoff of 510 eV and end at 561, the one k-point (¼, ¼, ¼) and 0.01 eV of Gaussian smearing. A learned potential proposed each route, and r²SCAN and HSE06 each relaxed its ends and its elastic band, unless a member's note says otherwise. The other hybrids are single points on HSE06's path, and the other functionals on r²SCAN's. Each member has its own lowest route, so the partner atoms can differ, as well as what the series changes. A route has a start and an end. Each is this route's own local minimum, with the reactants or the products side by side, and their lowest form can lie well under it. A site alone was relaxed once from the clean stack's structure, with no search for lower forms. Against 10 measured activation energies of H₂'s reaction with dangling bonds and of the H's loss, with zero-point terms, HSE06 was 0.35 eV off on average (16% of their size). That missed our marks, but beat predicting no change between like cases. The others' mean misses were: HISS 0.36 eV (17%), r²SCAN 0.39 eV (18%). At the Si and Ge of a channel, its barriers counted from H₂ in the gas were on average 0.33 eV too low (21%), and its energies to free an H atom 0.48 eV too high (18%). Some of the measured barriers count from H₂ dissolved in the oxide, which could move that first error by 0.1 eV (6%) either way. Those are all in Si, SiGe, SiC or SiO₂, and no other material's, passivant's or step's energy was checked. On SiO₂ on relaxed Si₀.₇₅Ge₀.₂₅(001): The alloy's order has two planes of pure Si and two of half Ge in turn, which a trend with depth will follow."], "members": [{"member": "HCl", "note": "In HSE06 and r²SCAN the H that is given off ends bonded to Ge5 and Si13, and not as a free atom.", "HSE06": 1.38, "HISS": 1.29, "LC-ωPBE": 1.32, "r²SCAN": 1.3, "r²SCAN+rVV10": 1.09, "RPBE": 1.76}, {"member": "HF", "HSE06": 1.42, "HISS": 1.35, "LC-ωPBE": 1.28, "r²SCAN": 1.34, "r²SCAN+rVV10": 1.26, "RPBE": 1.61}, {"member": "H₂", "note": "In HSE06 the end lies under 0.03 eV below the top, and so is hardly a minimum. In r²SCAN the end reacted as it relaxed, so it was relaxed again with H213–H214 held apart, at about a learned potential's distance. It is no minimum, and energies that count from it depend on that distance. In r²SCAN the program warned that the band's barrier is doubtful. In r²SCAN no point of the path is higher than its end, which stands for the top.", "HSE06": 1.39, "HISS": 1.31, "LC-ωPBE": 1.24, "r²SCAN": 1.5, "r²SCAN+rVV10": 1.47, "RPBE": 1.63}], "agreement": {"margin": 0.05, "all methods": {"on_each_member's_sign": {"agree": 3, "disagree": 0}, "on_each_pair's_order": {"agree": 0, "disagree": 2, "too_close_to_tell": 1}}, "HISS against HSE06": {"on_each_member's_sign": {"agree": 3, "disagree": 0}, "on_each_pair's_order": {"agree": 0, "disagree": 0, "too_close_to_tell": 3}, "mean_difference": -0.08, "mean_absolute_difference_as_percent_of_the_mean_size": 5.7, "mean_absolute_difference_in_changes_between_members_as_percent_of_their_mean_size": null}, "LC-ωPBE against HSE06": {"on_each_member's_sign": {"agree": 3, "disagree": 0}, "on_each_pair's_order": {"agree": 0, "disagree": 0, "too_close_to_tell": 3}, "mean_difference": -0.117, "mean_absolute_difference_as_percent_of_the_mean_size": 8.4, "mean_absolute_difference_in_changes_between_members_as_percent_of_their_mean_size": null}, "r²SCAN against HSE06": {"on_each_member's_sign": {"agree": 3, "disagree": 0}, "on_each_pair's_order": {"agree": 0, "disagree": 0, "too_close_to_tell": 3}, "mean_difference": -0.0167, "mean_absolute_difference_as_percent_of_the_mean_size": 6.4, "mean_absolute_difference_in_changes_between_members_as_percent_of_their_mean_size": null}, "r²SCAN+rVV10 against HSE06": {"on_each_member's_sign": {"agree": 3, "disagree": 0}, "on_each_pair's_order": {"agree": 0, "disagree": 0, "too_close_to_tell": 3}, "mean_difference": -0.123, "mean_absolute_difference_as_percent_of_the_mean_size": 12.6, "mean_absolute_difference_in_changes_between_members_as_percent_of_their_mean_size": null}, "RPBE against HSE06": {"on_each_member's_sign": {"agree": 3, "disagree": 0}, "on_each_pair's_order": {"agree": 0, "disagree": 0, "too_close_to_tell": 3}, "mean_difference": 0.27, "mean_absolute_difference_as_percent_of_the_mean_size": 19.3, "mean_absolute_difference_in_changes_between_members_as_percent_of_their_mean_size": null}}}]}